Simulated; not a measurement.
{"formula": "Pd8Cu3", "space_group": "C2/m", "property": "electric field gradients and quadrupole couplings", "method": {"name": "r²SCAN", "program": "our DFT code", "known_error": "In our tests on 74 crystals, none a known magnet or with a U, 83 quadrupole couplings lay typically 10% from the measured ones, but small ones can be far off, and in four salts with nearly degenerate d orbitals Fe's Mössbauer splittings were mostly 1.6 to 3 times too large."}, "notes": ["The gradients are for atoms at rest. Vzz is the tensor's principal value of largest size. A coupling is the size of eQVzz/h, for the isotope's tabulated quadrupole moment Q (Stone, IAEA, INDC(NDS)-0833, 2021). A site's number counts its element's sites in the structure's order.", "At Pd1, Pd2, Pd3 and Pd4, a coarser mesh of k-points may change the gradient by up to a quarter, or by 0.04 × 10²¹ V/m² where it is small.", "The gradients are those of the magnetic state, whose order, uneven filling of the orbitals or slight distortion can give a site a gradient or an asymmetry that the structure's symmetry forbids. Where it makes a site's atoms differ, the largest is given. An NQR line leaves out the hyperfine field of that order, which would split it."], "caution": "Some of these results are doubtful; see the notes after them.", "structure": {"cell": {"a": 8.642, "b": 3.796, "c": 9.779, "beta": 104.89}, "sites": [["Pd", "4i", 0.1838, 0, 0.2732], ["Pd", "4i", 0.2727, 0, 0.9093], ["Pd", "4i", 0.3668, 0, 0.5448], ["Pd", "4i", 0.4556, 0, 0.1824], ["Cu", "2a", 0, 0, 0], ["Cu", "4i", 0.0897, 0, 0.6341]], "relaxed_in": "r²SCAN", "starting_structure": "a calculated one from the Alexandria database"}, "values": {"sites": {"Pd1": {"Vzz_1e21_V_per_m2": -1.62, "asymmetry": 0.1, "isotope": "105Pd", "quadrupole_coupling_size_MHz": 25.8, "highest_NQR_line_MHz": 7.73}, "Pd2": {"Vzz_1e21_V_per_m2": -2.43, "asymmetry": 0.2, "isotope": "105Pd", "quadrupole_coupling_size_MHz": 38.8, "highest_NQR_line_MHz": 11.6}, "Pd3": {"Vzz_1e21_V_per_m2": -1.04, "asymmetry": 0.94, "isotope": "105Pd", "quadrupole_coupling_size_MHz": 16.5, "highest_NQR_line_MHz": 4.42}, "Pd4": {"Vzz_1e21_V_per_m2": 0.45, "asymmetry": 0.86, "isotope": "105Pd", "quadrupole_coupling_size_MHz": 7.24, "highest_NQR_line_MHz": 1.96}, "Cu1": {"Vzz_1e21_V_per_m2": 0.69, "asymmetry": 0.0, "Vzz_axis": "at 89° to its shortest bond (to Pd)", "isotope": "63Cu", "quadrupole_coupling_size_MHz": 3.67, "highest_NQR_line_MHz": 1.84}, "Cu2": {"Vzz_1e21_V_per_m2": -0.49, "asymmetry": 0.59, "Vzz_axis": "along b", "isotope": "63Cu", "quadrupole_coupling_size_MHz": 2.59, "highest_NQR_line_MHz": 1.37}}}, "ground_state": {"method": "r²SCAN", "program": "our DFT code", "energy_above_hull_meV_per_atom": 12, "magnetic_order": "ferromagnetic", "kind_of_order_is_decided_in_this_method": false}, "notes_on_the_results": {"notes": ["By Löwdin's projections, Cu1's d orbitals hold 9.77 electrons, and dxy + dx²−y² − (dxz + dyz)/2 − dz² is +0.01, with z along the axis of Vzz; Cu2's d orbitals hold 9.78 electrons, and dxy + dx²−y² − (dxz + dyz)/2 − dz² is 0.00, with z along the axis of Vzz. These counts move charge from anions to cations, so they compare only between sites with like neighbours, and to about 0.03 electron. A positive imbalance makes Vzz more positive, but uneven p orbitals, which aren't counted, often outweigh it.", "The gradient at Pd1, Pd2, Pd3 and Pd4 is what is left of large parts that cancel. In our repeats of gradients over 0.3 × 10²¹ V/m² that passed our other checks, our DFT code's and VASP's sizes differed by over a quarter at 3 of 36 sites of Pd and 12 of 55 of Pt.", "Where the asymmetry is near 1, Vzz's sign and axis say little.", "The remaining notes are on the crystal's structure and ground state.", "The magnetic order is undecided, since the lowest states are too close to rank with confidence. DFT often gives a metal weak moments that the real one lacks, so this one's may not be real."]}, "run_times": {"this_property": ["Our DFT code, r²SCAN single point with electric field gradients, 2 runs (11 atoms, spin-polarised): 79 s (540 k-points) and 1.9 min (1,296 k-points) on 16 vCPUs (AMD EPYC).", "Our DFT code, r²SCAN single point (11 atoms, 540 k-points, spin-polarised): 77 s on 16 vCPUs (AMD EPYC).", "Together these used 72 vCPU-minutes."]}}